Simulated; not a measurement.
{"formula": "Ca5ZnO6", "space_group": "C2/m", "property": "point defect", "of": {"defect": "Ca on Zn's site"}, "method": {"name": "HSE06 supercell at one k-point, with the atoms held where r²SCAN left them after a search in PBEsol, and corrected for its size", "program": "VASP 6.6.1, with our DFT code for the band gap and the permittivities, and pydefect 0.10.1 for the correction"}, "notes": ["Charges from +2 to −2 were calculated, in a supercell of 72 atoms whose images lie 10.0 Å apart. There, at one mean-value k-point, away from Γ, VASP relaxed 15 defect structures with PBEsol, and then, with r²SCAN, the best at each charge that the defect held. A relaxation stops, often at its first step in the second functional, once it is predicted to gain under 4 meV more in the first or 8 meV in the second, and that gain is counted. One that runs out of steps may have up to 50 meV left. The size correction (after Kumagai and Oba) uses a static permittivity of 27 to 72 by axis.", "An electron that might trap itself beside it wasn't sought.", "The remaining notes are on the crystal's structure and ground state.", "The gap in r²SCAN is typically 20 to 30% too narrow, by our tests."], "caution": "Some of these results are doubtful; see the notes after them.", "values": {"stable_charges": null, "transition_levels": null}, "structure": {"cell": {"a": 5.769, "b": 10.009, "c": 5.758, "beta": 109.37}, "sites": [["Ca", "2a", 0, 0, 0], ["Ca", "4g", 0, 0.3361, 0], ["Ca", "4h", 0, 0.1672, 0.5], ["Zn", "2d", 0, 0.5, 0.5], ["O", "4i", 0.2589, 0, 0.7417], ["O", "8j", 0.2444, 0.3381, 0.7465]], "relaxed_in": "r²SCAN", "starting_structure": "a calculated one from the Alexandria database"}, "ground_state": {"method": "r²SCAN", "program": "our DFT code", "energy_above_hull_meV_per_atom": 58, "magnetic_order": "none"}, "notes_on_the_results": {"notes": ["VASP then ran HSE06 on four of the defect's structures and on the perfect cell, with the atoms held. Those are the states that were stable in r²SCAN or might become so, and the hybrid hasn't tested any other charge. The valence-band top is the perfect cell's highest level, moved by r²SCAN's step from its k-point to the true top, and the gap of 5.1 eV is HSE06's by our DFT code.", "Its levels in HSE06 aren't settled, since the study in r²SCAN, with self-interaction taken out, traps a hole on it, and the hybrid binds it less than that study does, and by under 0.6 eV if at all, on a structure from that study.", "Counting from the valence-band top, the study from r²SCAN's energies, in the same gap, has (+1/0) at 0.58 eV; (0/−2) at 4.89 eV. That study's energy at a charge of +1 isn't plain r²SCAN's, whose self-interaction tends to spread a carrier. The trapped hole's energy is taken from its orbital, as calculated in the same structure without that carrier. Not all of that study's levels are settled.", "These further numbers aren't settled. By HSE06's own states, at +1, 0, −1 and −2, (+1/0) lies 0.28 eV above the valence-band top, and (0/−2) lies 0.19 eV below the conduction-band bottom. The energy of so spread a hole depends on the cell. At its one k-point, the perfect crystal's highest filled level lies 0.04 eV below the valence-band top, and the hole gains up to 0.14 eV by exchange with itself."], "on_the_method": {"known_error": "This sort of defect wasn't checked systematically, but donors' levels deeper than 0.1 eV were 0.3 eV from measured ones on average, and anion vacancies' 0.5 eV."}}, "run_times": {"this_property": ["Our DFT code, r²SCAN single point (12 atoms, 4×4×4 k-mesh): 4 s on 4 vCPUs (AMD EPYC 9R45).", "Our DFT code, HSE06 single point with band energies (12 atoms, 36 k-points, bands at 4 k-points): 48 s on 16 vCPUs (AMD EPYC).", "Our DFT code, r²SCAN single point with band energies (12 atoms, 5×5×5 k-mesh, bands at 4 k-points): 12 s on 4 vCPUs (AMD EPYC).", "Our DFT code, r²SCAN DFPT Γ-point phonons, permittivity and Born charges with their ground state (12 atoms, 4×4×4 k-mesh, further k-points of its own for the field's response): 31 s on 16 vCPUs (AMD EPYC).", "pydefect, finite-size charge corrections, 21 runs: 2 to 3 s each on 4 vCPUs, summing to 46 s.", "Its runs, timed or not, include those on the perfect crystal, and the semilocal search for the defect's structures."]}}